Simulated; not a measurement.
{"material": "amorphous SiO₂/largely crystalline HfO₂ with an oxide layer of 50% Ce and 50% Sr", "family": "dipole layers between amorphous silica and largely crystalline hafnia", "design": {"dopant": "Sr", "codopant": "Ce", "share": 50}, "added_cations_1e14_per_cm2": {"Ce": 3.63, "Sr": 3.63}, "method": "Learned potentials made this structure. NEP89 quenched the two films, and PET-MAD relaxed them, and then, with every mass set to 25 u, melted the middle of the stack at 5000 K, held it at 3200 K for 4.5 ps, cooled it to 1400 K in 9 ps and then to 100 K, and relaxed it. r²SCAN at 500 eV (PAW, Γ point, dipole correction) then relaxed it for up to 12 steps, towards 0.12 eV/Å. Atoms tagged 0 stayed where the potentials put them, and those tagged 2 moved as one body. The undoped stacks' and crystalline oxides' values were calculated beforehand in the DFT code, with the same PAW files. A threshold shift is the vacuum step of a blank, which is the same stack with a layer of HfO₂, less this stack's.", "check_against_measurements": "This method missed its check: for six elements, differences between mean shifts were 0.32 V off, where 0.25 was allowed and predicting no change gives 0.44. That supports a large change's direction, and not its size. The other quantities are unchecked. No measured shift was compared for Ce. Measured with Sr alone, in other stacks: the most negative of five caps of unknown dose (Kirsch et al., Applied Physics Letters, 2008), whose shifts were 0.25 to 0.6 V in size (Sivasubramani et al., VLSI Symposium 2007).", "limits": "There is no silicon channel, gate metal or fixed charge, and the layer was put at the interface by hand. The potentials have no explicit long-range electrostatics. PET-MAD's energies favour large dipoles more than r²SCAN's do, so it probably exaggerates differences between layers. The slab's free faces can set its gap. The melt's height is fixed by an assumed volume for each oxide, which the added thickness mostly repeats.", "note": "This is one small glass. Its step scatters from glass to glass by 0.6 to 1.2 V, depending on the layer, so only the mean of many is a prediction. A state's shares are as the DFT code divides it among the atoms, and another division would give other shares.", "zero_of_the_shifts": "The blank only adds HfO₂ to HfO₂, which should shift nothing, yet its vacuum step lies 0.26 ± 0.05 V from that of the stack with no layer, for an unknown cause. So the zero of these shifts is unsure by about that much, and those from the blank were mostly more negative than the measured ones.", "threshold_shift_of_all_cells_V": {"mean": -0.709, "standard_error": 0.071, "cells": 123, "mean_from_the_stack_with_no_layer": -0.44}, "r2SCAN": {"vacuum_step_hafnia_less_silica_eV": -1.409, "slab_gap_eV": 1.714, "highest_filled_state_shares": {"O": 0.93, "Si": 0.03, "Hf": 0.01, "Sr": 0.0, "Ce": 0.03}, "lowest_empty_state_shares": {"O": 0.03, "Si": 0.0, "Hf": 0.0, "Sr": 0.0, "Ce": 0.96}, "threshold_shift_V": -0.21, "largest_force_left_eV_per_angstrom": 0.061, "dopants": {"Ce": {"effective_coordination_number": 4.97, "oxygen_bond_angstrom": 2.23, "share_of_its_oxygens_on_Si": 0.21, "share_of_its_oxygens_on_Hf": 0.68}, "Sr": {"effective_coordination_number": 5.55, "oxygen_bond_angstrom": 2.517, "share_of_its_oxygens_on_Si": 0.45, "share_of_its_oxygens_on_Hf": 0.45}}, "Si_O_Si_bridges": 44, "oxygens_on_one_Si": 8, "O_O_bonds": 0}, "structure_from_the_learned_potentials": {"cell_angstrom": [10.5, 10.5, 30.0], "elements": "O O O O O O Si Si O Si Si O Si Si O O O Si O O O O O Si O Si O O O O O O Si O O Si Si Si O Si O O O O Si O O O Si O O Si Si Si O Si O O O Si O Si O O O Si O O O Si O O O Hf O Hf O O Hf O O O O O Hf Hf O O O O O O Hf O Hf O O O O Hf O O O O O O Hf Hf Hf Hf O O Hf O O O Hf Hf O O O Hf O O O Hf Hf Hf O Hf O O O Hf Hf O O Hf O O O O O Hf O O Sr Ce O Sr O O O Sr O O O Ce Ce Ce O O O Sr", "tags": "01001011010111000000111110000110010111011001010100001110001000111111111121122112221212221211211211112221111212112222212221212222212112111211211111111111111111111111", "positions_angstrom": [[6.141, 8.973, 7.7], [10.07, 4.633, 12.106], [9.391, 1.949, 9.46], [10.166, 5.298, 6.654], [0.96, 7.712, 10.209], [6.963, 2.756, 8.813], [8.341, 3.194, 9.548], [7.823, 8.302, 14.023], [1.742, 6.793, 5.882], [4.61, 8.569, 10.705], [8.683, 5.002, 7.26], [8.942, 0.468, 11.578], [8.74, 3.852, 12.433], [1.797, 10.485, 13.159], [5.403, 3.307, 6.855], [3.148, 7.397, 8.059], [1.824, 9.548, 8.383], [3.17, 6.574, 6.654], [3.683, 3.306, 8.833], [4.172, 9.455, 9.449], [5.25, 9.412, 11.851], [8.932, 2.488, 13.313], [5.574, 7.403, 10.181], [3.261, 3.759, 10.402], [3.356, 7.81, 11.369], [0.199, 6.823, 6.404], [8.494, 9.266, 6.976], [4.538, 7.1, 5.926], [6.724, 8.22, 5.405], [4.037, 2.795, 11.441], [1.692, 4.113, 13.658], [7.877, 6.436, 7.039], [0.592, 8.653, 8.97], [1.723, 3.94, 10.906], [10.077, 9.801, 9.454], [9.036, 0.419, 9.964], [1.786, 7.707, 11.571], [5.899, 10.21, 13.073], [7.638, 0.006, 9.214], [6.382, 5.661, 13.173], [1.8, 10.027, 14.696], [3.407, 5.007, 6.906], [8.854, 4.558, 8.834], [1.411, 6.364, 12.38], [5.357, 8.448, 6.343], [6.718, 7.217, 13.451], [4.016, 9.436, 6.685], [5.821, 1.266, 12.596], [8.147, 7.855, 6.194], [7.968, 3.675, 6.575], [6.979, 1.038, 6.867], [7.304, 10.127, 7.688], [4.27, 1.864, 12.742], [5.231, 5.842, 10.288], [7.383, 9.616, 13.178], [4.506, 4.257, 7.821], [0.11, 7.644, 7.806], [5.345, 5.358, 8.735], [5.361, 5.242, 14.331], [3.329, 9.028, 8.134], [9.567, 7.525, 5.426], [6.842, 2.643, 7.203], [7.975, 3.467, 11.081], [5.119, 7.98, 18.514], [1.404, 9.004, 12.486], [9.525, 0.955, 13.04], [3.749, 5.296, 10.62], [0.63, 1.034, 12.783], [6.076, 5.373, 11.596], [1.185, 4.685, 12.292], [9.318, 7.762, 13.825], [3.163, 0.652, 12.622], [10.332, 3.574, 24.593], [1.497, 0.299, 16.632], [8.633, 0.569, 18.987], [10.33, 10.264, 23.068], [5.081, 9.146, 22.781], [6.399, 2.486, 20.051], [5.412, 6.72, 20.237], [5.08, 6.424, 22.581], [5.081, 3.894, 22.771], [6.828, 3.575, 24.591], [2.94, 2.488, 20.313], [8.58, 9.149, 22.775], [4.698, 1.49, 20.475], [6.83, 5.013, 23.062], [10.333, 6.38, 24.533], [10.328, 1.131, 24.545], [10.415, 5.034, 21.007], [1.58, 9.144, 22.776], [7.259, 7.62, 20.233], [5.658, 5.429, 18.693], [1.58, 7.672, 24.165], [1.31, 5.9, 19.029], [1.494, 4.028, 20.024], [8.581, 3.899, 22.779], [1.831, 0.367, 18.621], [7.095, 10.465, 20.972], [3.002, 5.228, 20.889], [3.603, 9.258, 18.932], [5.088, 1.173, 22.584], [8.58, 6.427, 22.579], [3.327, 8.82, 24.595], [4.766, 0.488, 18.798], [0.028, 6.221, 16.443], [2.55, 6.862, 15.179], [6.539, 3.722, 18.353], [1.58, 2.425, 24.17], [8.681, 5.984, 20.462], [5.08, 7.673, 24.168], [3.676, 7.788, 20.577], [7.713, 4.291, 16.755], [10.333, 5.011, 23.062], [3.331, 6.378, 24.537], [1.585, 6.421, 22.579], [10.329, 8.822, 24.592], [3.33, 10.258, 23.067], [8.57, 9.272, 20.118], [6.83, 6.381, 24.536], [6.831, 8.822, 24.594], [8.582, 1.179, 22.584], [1.411, 0.896, 20.429], [1.582, 3.892, 22.775], [1.717, 8.368, 19.015], [3.332, 3.572, 24.592], [3.331, 5.01, 23.062], [8.58, 7.677, 24.164], [5.082, 2.427, 24.166], [3.333, 1.13, 24.536], [8.476, 1.862, 20.4], [1.576, 1.172, 22.587], [5.219, 3.04, 17.06], [3.294, 10.421, 20.913], [6.831, 10.264, 23.069], [0.061, 7.469, 18.091], [9.051, 5.98, 18.514], [10.29, 1.41, 16.689], [8.581, 2.426, 24.17], [2.778, 1.77, 16.269], [10.232, 10.314, 20.961], [6.835, 1.132, 24.544], [0.119, 2.432, 20.466], [6.947, 1.035, 16.342], [1.821, 7.022, 20.576], [0.34, 8.965, 16.629], [4.371, 2.492, 14.21], [7.182, 6.96, 17.369], [4.702, 0.97, 16.396], [6.857, 5.218, 20.98], [6.717, 3.046, 14.839], [7.759, 4.747, 13.378], [8.53, 3.472, 19.138], [8.801, 8.643, 18.19], [4.62, 7.944, 15.369], [10.029, 7.647, 20.349], [3.435, 9.614, 16.901], [1.117, 3.564, 18.114], [8.707, 10.44, 16.569], [9.844, 4.099, 17.268], [0.777, 7.59, 14.739], [9.272, 0.166, 14.408], [5.102, 10.056, 14.467], [7.448, 8.517, 15.594], [3.199, 4.214, 15.419]]}, "structure_after_r2SCAN": {"cell_angstrom": [10.5, 10.5, 30.0], "elements": "O O O O O O Si Si O Si Si O Si Si O O O Si O O O O O Si O Si O O O O O O Si O O Si Si Si O Si O O O O Si O O O Si O O Si Si Si O Si O O O Si O Si O O O Si O O O Si O O O Hf O Hf O O Hf O O O O O Hf Hf O O O O O O Hf O Hf O O O O Hf O O O O O O Hf Hf Hf Hf O O Hf O O O Hf Hf O O O Hf O O O Hf Hf Hf O Hf O O O Hf Hf O O Hf O O O O O Hf O O Sr Ce O Sr O O O Sr O O O Ce Ce Ce O O O Sr", "tags": "01001011010111000000111110000110010111011001010100001110001000111111111121122112221212221211211211112221111212112222212221212222212112111211211111111111111111111111", "positions_angstrom": [[6.141, 8.973, 7.7], [10.098, 4.592, 12.063], [9.391, 1.949, 9.46], [10.166, 5.298, 6.654], [0.974, 7.674, 10.175], [6.963, 2.756, 8.813], [8.342, 3.191, 9.546], [7.901, 8.195, 13.964], [1.742, 6.793, 5.882], [4.634, 8.534, 10.674], [8.683, 5.002, 7.26], [8.982, 0.455, 11.57], [8.789, 3.787, 12.423], [1.862, 10.382, 13.124], [5.403, 3.307, 6.855], [3.148, 7.397, 8.059], [1.824, 9.548, 8.383], [3.17, 6.574, 6.654], [3.683, 3.306, 8.833], [4.172, 9.455, 9.449], [5.306, 9.348, 11.82], [9.022, 2.433, 13.309], [5.599, 7.368, 10.161], [3.305, 3.7, 10.416], [3.384, 7.759, 11.329], [0.199, 6.823, 6.404], [8.494, 9.266, 6.976], [4.538, 7.1, 5.926], [6.724, 8.22, 5.405], [4.098, 2.7, 11.406], [1.647, 4.07, 13.688], [7.877, 6.436, 7.039], [0.592, 8.653, 8.97], [1.771, 3.856, 10.933], [10.077, 9.801, 9.454], [9.04, 0.419, 9.959], [1.813, 7.642, 11.525], [5.99, 10.118, 13.035], [7.638, 0.006, 9.214], [6.433, 5.574, 13.154], [1.903, 9.87, 14.642], [3.407, 5.007, 6.906], [8.854, 4.558, 8.834], [1.469, 6.289, 12.329], [5.357, 8.448, 6.343], [6.76, 7.134, 13.418], [4.016, 9.436, 6.685], [5.895, 1.182, 12.579], [8.147, 7.855, 6.194], [7.968, 3.675, 6.575], [6.979, 1.038, 6.867], [7.304, 10.127, 7.688], [4.331, 1.762, 12.706], [5.258, 5.806, 10.296], [7.468, 9.506, 13.111], [4.506, 4.257, 7.821], [0.11, 7.644, 7.806], [5.345, 5.358, 8.735], [5.412, 5.164, 14.314], [3.329, 9.028, 8.134], [9.567, 7.525, 5.426], [6.842, 2.643, 7.203], [7.989, 3.422, 11.088], [5.296, 7.771, 18.458], [1.426, 8.931, 12.435], [9.605, 0.896, 13.024], [3.795, 5.233, 10.666], [0.713, 0.962, 12.774], [6.134, 5.324, 11.575], [1.209, 4.621, 12.289], [9.379, 7.62, 13.756], [3.236, 0.538, 12.584], [10.476, 3.309, 24.501], [1.606, 0.105, 16.579], [8.763, 0.329, 18.905], [10.474, 9.999, 22.975], [5.225, 8.881, 22.688], [6.539, 2.226, 19.97], [5.558, 6.498, 20.156], [5.224, 6.159, 22.489], [5.225, 3.63, 22.679], [6.972, 3.31, 24.498], [3.08, 2.234, 20.204], [8.724, 8.884, 22.683], [4.833, 1.24, 20.39], [6.974, 4.748, 22.969], [10.477, 6.115, 24.441], [10.472, 0.866, 24.452], [10.568, 4.783, 20.909], [1.724, 8.88, 22.684], [7.417, 7.365, 20.182], [5.797, 5.216, 18.612], [1.724, 7.407, 24.072], [1.439, 5.658, 18.926], [1.635, 3.776, 19.902], [8.725, 3.634, 22.686], [1.986, 0.111, 18.552], [7.24, 10.21, 20.886], [3.121, 4.964, 20.792], [3.735, 9.004, 18.855], [5.232, 0.908, 22.491], [8.724, 6.162, 22.486], [3.471, 8.555, 24.503], [4.909, 0.235, 18.72], [0.123, 6.025, 16.352], [2.626, 6.673, 15.12], [6.668, 3.506, 18.306], [1.724, 2.16, 24.077], [8.821, 5.719, 20.369], [5.224, 7.408, 24.075], [3.805, 7.528, 20.488], [7.827, 4.081, 16.685], [10.477, 4.746, 22.969], [3.475, 6.113, 24.444], [1.729, 6.157, 22.486], [10.473, 8.557, 24.5], [3.474, 9.994, 22.974], [8.708, 9.013, 20.043], [6.974, 6.116, 24.444], [6.975, 8.558, 24.501], [8.726, 0.914, 22.492], [1.552, 0.642, 20.35], [1.726, 3.627, 22.682], [1.85, 8.121, 18.936], [3.476, 3.307, 24.5], [3.475, 4.745, 22.97], [8.724, 7.412, 24.071], [5.226, 2.162, 24.074], [3.477, 0.865, 24.444], [8.618, 1.611, 20.315], [1.72, 0.907, 22.494], [5.317, 2.853, 17.041], [3.443, 10.17, 20.827], [6.975, 10.0, 22.976], [0.186, 7.248, 18.018], [9.172, 5.745, 18.418], [10.413, 1.204, 16.643], [8.725, 2.161, 24.078], [2.896, 1.564, 16.23], [10.375, 10.065, 20.87], [6.979, 0.867, 24.452], [0.273, 2.184, 20.344], [7.077, 0.916, 16.297], [1.95, 6.759, 20.486], [0.456, 8.767, 16.574], [4.409, 2.41, 14.161], [7.303, 6.739, 17.255], [4.815, 0.762, 16.384], [6.996, 4.947, 20.88], [6.751, 2.904, 14.784], [7.802, 4.663, 13.382], [8.673, 3.246, 19.071], [8.918, 8.404, 18.114], [4.676, 7.761, 15.22], [10.169, 7.392, 20.257], [3.566, 9.382, 16.827], [1.251, 3.352, 17.965], [8.796, 10.251, 16.529], [9.944, 3.88, 17.186], [0.855, 7.43, 14.69], [9.342, 0.062, 14.357], [5.213, 9.942, 14.434], [7.546, 8.402, 15.542], [3.212, 4.06, 15.423]]}, "run_times": ["melt and quench of 2 cells with the learned potential PET-MAD, 64 runs (164 atoms): 2,319 to 6,924 s each on 4 vCPUs (AMD EPYC, Intel Xeon).", "r²SCAN relaxation, 128 runs (164 atoms): 512 to 8,379 s each on 16 vCPUs (AMD EPYC, Intel Xeon).", "HSE06 single point, 4 runs (164 atoms): 915 to 1,430 s each on 16 vCPUs (Intel Xeon)."]}